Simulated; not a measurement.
{"material": "amorphous Al₂Zr₂O₇ on monolayer WSe₂", "family": "amorphous insulators on monolayer channels", "design": {"channel": "WSe2", "host": "Al", "guest": "Zr", "share": 0.5, "nitrogen": 0}, "what": "one periodic stack of amorphous Al₂Zr₂O₇ and monolayer WSe₂, with two interfaces", "formula": "Al24W12Zr24H8O88Se24", "method": "A stack is periodic, with one perfect trigonal prismatic sheet of 12 formula units between the two faces of a film of the insulator. The film was melted and quenched alone by the learned potential PET-MAD, with every mass set to 25 u, and four hydrogens on each face, which extra anions balance (two H₂O in an oxide). Restraints kept it within 21 Å, the anions apart, and each hydrogen on an anion near its face. That potential, with D3's dispersion, laid the sheet on the film and set the stack's height. Then r²SCAN+rVV10 relaxed its atoms for up to about eight steps at Γ, and r²SCAN at one other k-point lined up the sheet and the film's middle by the potentials at their atoms. The insulator's edges are medians over 6 cells of the glass alone, which PET-MAD quenched and r²SCAN relaxed. They are from PBE0 with 1/ε∞ of exact exchange, in one snapshot of PET-MAD's zero-point and 300 K vibrations. The sheet is cut from the 2H crystal, as r²SCAN+rVV10 relaxes that. Its edges are the free sheet's in HSE06, each moved as spin–orbit coupling moves r²SCAN's. The code is our DFT code, but for the crystal, the spin–orbit shifts and the glass's ε∞, which are VASP's.", "check_against_measurements": {"summary": "This method failed its check, against 20 barriers for holes by photoemission on MoS₂ and WS₂ of one or more layers. A change of insulator was 1.31 eV off (root mean square), where 0.5 was allowed and predicting no change gives 1.28. The values were 1.0 eV off, and the worst, one each of TiO₂ and ZnO, 2.5 eV. Three changes of channel on silica were 0.95 eV off, against 0.57. Six conduction edges by internal photoemission were from 0.4 eV too low to 1.4 eV too high. These figures are from before hydrogen was tethered to the anions in the melt. The channel's gap, which the barrier for electrons subtracts, is unchecked, as are the density, the permittivity and the bonds.", "properties": {}}, "caveats": ["The barriers rest on the dipoles of the film's faces, which the potential and the assumed amount of hydrogen set, and the standard errors leave that out. The potential feels no long-range field, and nothing keeps a film unpolarised. So a stack's barriers are for the film's middle, between faces whose own can differ by 2 eV. An insulator that is grown on a sheet may meet it quite differently, and its screening of the sheet's gap isn't included.", "A stack has a gap if r²SCAN gives it over 0.3 eV at its one k-point. The others are averaged in, and the mean is unsound if they are the majority.", "By our own rule, a cell is partly crystallised if its cations' strongest Bragg peak is over half a perfect crystal's. Glassy ones have 0.15 to 0.4 of it, and some lie between.", "The hybrid's gaps of these glasses can miss those of real films by about 2 eV either way. Silica's is 9.9 eV against a measured 8.9 (Afanas'ev and Stesmans, 2000).", "The quick quench leaves defects in some films, such as molecules of water, or silicon with under four anions."], "this_stack": {"electron_barrier_ev": 1.185, "hole_barrier_ev": 3.388, "r2scan_gap_at_one_k_point_ev": 2.3}, "mean_of_all_stacks": {"electron_barrier_ev": 1.216, "hole_barrier_ev": 3.355, "percent_with_a_gap": 100.0}, "partly_crystallised": false, "strongest_bragg_peak_of_the_cations": 0.273, "closest_pair_across_without_hydrogen": {"atoms": "Se–O", "angstrom": 3.02}, "hydrogens_on_no_anion": 0, "oxygens_with_two_or_more_hydrogens": 1, "quench_ps": 14.4, "structure_from_learned_potential": {"lattice_angstrom": [[11.424, 0.0, 0.0], [-5.712, 9.894, 0.0], [0.0, 0.0, 26.571]], "sites_fractional": [["W", 0.196, 0.6741, 0.0602], ["Se", 0.8616, 0.3395, 0.9984], ["Se", 0.8627, 0.3406, 0.1232], ["W", 0.3614, 0.0062, 0.0605], ["Se", 0.029, 0.673, 0.9977], ["Se", 0.0294, 0.6739, 0.1228], ["W", 0.1946, 0.1728, 0.0604], ["Se", 0.862, 0.8403, 0.9977], ["Se", 0.8628, 0.8402, 0.1233], ["W", 0.365, 0.5084, 0.0606], ["Se", 0.0274, 0.172, 0.9983], ["Se", 0.0289, 0.1734, 0.1232], ["W", 0.5294, 0.8404, 0.0606], ["Se", 0.198, 0.5064, 0.9986], ["Se", 0.1958, 0.5069, 0.1227], ["W", 0.5298, 0.3412, 0.0609], ["Se", 0.1953, 0.0069, 0.9976], ["Se", 0.1945, 0.0066, 0.1227], ["W", 0.6962, 0.6743, 0.0607], ["Se", 0.3634, 0.3403, 0.9986], ["Se", 0.3616, 0.3406, 0.1226], ["W", 0.8612, 0.006, 0.0609], ["Se", 0.5304, 0.6744, 0.9977], ["Se", 0.5298, 0.6744, 0.1235], ["W", 0.6954, 0.1731, 0.0612], ["Se", 0.3628, 0.8406, 0.9978], ["Se", 0.3617, 0.8399, 0.123], ["W", 0.8625, 0.5071, 0.0606], ["Se", 0.5291, 0.1736, 0.9986], ["Se", 0.5278, 0.1732, 0.1231], ["W", 0.0283, 0.8398, 0.0602], ["Se", 0.6963, 0.5074, 0.9981], ["Se", 0.6961, 0.5077, 0.1233], ["W", 0.0281, 0.339, 0.0605], ["Se", 0.6956, 0.0073, 0.9981], ["Se", 0.6952, 0.0065, 0.1237], ["O", 0.3514, 0.5209, 0.6623], ["O", 0.6293, 0.6548, 0.8051], ["O", 0.5061, 0.262, 0.5041], ["O", 0.3594, 0.3437, 0.56], ["O", 0.6484, 0.9787, 0.6336], ["O", 0.6078, 0.5666, 0.708], ["Zr", 0.1055, 0.7688, 0.6722], ["Al", 0.9244, 0.4085, 0.6733], ["O", 0.0882, 0.3089, 0.3912], ["O", 0.6501, 0.202, 0.8114], ["Al", 0.0778, 0.9979, 0.476], ["O", 0.5831, 0.5046, 0.4367], ["O", 0.6851, 0.4402, 0.7867], ["O", 0.2967, 0.1329, 0.6217], ["Al", 0.1486, 0.6444, 0.5656], ["O", 0.4299, 0.6197, 0.5127], ["Zr", 0.6306, 0.8078, 0.5935], ["O", 0.4038, 0.6128, 0.7593], ["O", 0.1797, 0.5143, 0.5771], ["O", 0.4747, 0.052, 0.5549], ["O", 0.5272, 0.6339, 0.3003], ["O", 0.2203, 0.781, 0.6099], ["O", 0.5445, 0.3334, 0.8929], ["O", 0.998, 0.3779, 0.4829], ["O", 0.5259, 0.3557, 0.3107], ["O", 0.1742, 0.0376, 0.7375], ["Al", 0.1964, 0.385, 0.6785], ["O", 0.7201, 0.4395, 0.3675], ["Zr", 0.4219, 0.9053, 0.6371], ["Zr", 0.602, 0.5309, 0.3584], ["O", 0.9315, 0.4327, 0.7856], ["O", 0.1507, 0.7279, 0.7436], ["Al", 0.862, 0.4839, 0.4046], ["O", 0.415, 0.9582, 0.7788], ["Zr", 0.2496, 0.0057, 0.3681], ["O", 0.979, 0.587, 0.5417], ["O", 0.4123, 0.0898, 0.3128], ["O", 0.6959, 0.148, 0.3513], ["Zr", 0.6935, 0.1271, 0.5777], ["Zr", 0.7233, 0.8913, 0.4767], ["Zr", 0.9183, 0.8929, 0.3688], ["O", 0.995, 0.5745, 0.6548], ["O", 0.227, 0.7233, 0.5059], ["O", 0.0677, 0.0955, 0.8281], ["O", 0.5857, 0.7405, 0.4393], ["Al", 0.4537, 0.5546, 0.8124], ["Zr", 0.1409, 0.0894, 0.6651], ["O", 0.7813, 0.4247, 0.4619], ["Zr", 0.7653, 0.9751, 0.7002], ["O", 0.5567, 0.1405, 0.6361], ["Zr", 0.1255, 0.5059, 0.4065], ["O", 0.8692, 0.266, 0.6353], ["Zr", 0.3536, 0.517, 0.5808], ["O", 0.0895, 0.8322, 0.8373], ["O", 0.9359, 0.0642, 0.6571], ["O", 0.8237, 0.8606, 0.8586], ["Al", 0.4481, 0.5547, 0.448], ["O", 0.8886, 0.6983, 0.7699], ["O", 0.0303, 0.8282, 0.5003], ["O", 0.2529, 0.0796, 0.5046], ["O", 0.4846, 0.2061, 0.7321], ["O", 0.3128, 0.6059, 0.4337], ["O", 0.9233, 0.3869, 0.3772], ["O", 0.0735, 0.4169, 0.7069], ["O", 0.8154, 0.9054, 0.7622], ["O", 0.4195, 0.7802, 0.6961], ["O", 0.0726, 0.8775, 0.3413], ["O", 0.1918, 0.5813, 0.3388], ["Al", 0.7621, 0.3417, 0.7726], ["Zr", 0.8601, 0.6915, 0.5538], ["O", 0.0447, 0.8935, 0.6503], ["O", 0.8935, 0.1559, 0.5561], ["Al", 0.3798, 0.2163, 0.2849], ["Al", 0.339, 0.0449, 0.746], ["O", 0.8125, 0.6611, 0.6244], ["Al", 0.7096, 0.5957, 0.7626], ["O", 0.3218, 0.3645, 0.46], ["Al", 0.2693, 0.2443, 0.5085], ["Al", 0.1169, 0.7576, 0.4685], ["Zr", 0.8695, 0.1826, 0.3808], ["O", 0.4534, 0.1501, 0.4104], ["O", 0.0499, 0.4745, 0.9035], ["O", 0.6459, 0.786, 0.674], ["O", 0.152, 0.0774, 0.4137], ["Zr", 0.5808, 0.2279, 0.3535], ["Zr", 0.4117, 0.0443, 0.48], ["O", 0.4373, 0.7542, 0.5948], ["Zr", 0.0132, 0.6504, 0.8117], ["Zr", 0.5149, 0.2823, 0.8217], ["O", 0.3117, 0.941, 0.688], ["Zr", 0.464, 0.2279, 0.5831], ["O", 0.4702, 0.9088, 0.467], ["O", 0.5574, 0.603, 0.6036], ["O", 0.3886, 0.5814, 0.8671], ["Al", 0.6473, 0.5519, 0.6438], ["O", 0.2537, 0.1839, 0.3292], ["O", 0.6546, 0.9517, 0.5371], ["Zr", 0.2213, 0.2172, 0.7871], ["O", 0.2388, 0.8991, 0.432], ["O", 0.1426, 0.2821, 0.6242], ["Zr", 0.2462, 0.2863, 0.3903], ["O", 0.9041, 0.9137, 0.4441], ["O", 0.4118, 0.385, 0.8055], ["O", 0.5827, 0.3752, 0.6366], ["Al", 0.8854, 0.4241, 0.5129], ["O", 0.1473, 0.3563, 0.8053], ["O", 0.3337, 0.1257, 0.81], ["Al", 0.5935, 0.0349, 0.7882], ["O", 0.8941, 0.0435, 0.3454], ["Zr", 0.9704, 0.9028, 0.8125], ["Al", 0.965, 0.2121, 0.4967], ["O", 0.7634, 0.7164, 0.3514], ["O", 0.7031, 0.5339, 0.5319], ["O", 0.7652, 0.3509, 0.706], ["O", 0.7004, 0.0799, 0.7361], ["Al", 0.597, 0.2662, 0.6821], ["O", 0.8914, 0.565, 0.8716], ["O", 0.8332, 0.1075, 0.4517], ["O", 0.0253, 0.619, 0.4251], ["Al", 0.0859, 0.4457, 0.7728], ["Al", 0.3823, 0.7353, 0.4819], ["O", 0.4028, 0.4732, 0.3747], ["O", 0.1947, 0.29, 0.9011], ["O", 0.344, 0.2038, 0.2227], ["O", 0.0864, 0.1586, 0.4987], ["O", 0.2025, 0.2634, 0.7156], ["Al", 0.4874, 0.6481, 0.6985], ["Zr", 0.1956, 0.4528, 0.8746], ["O", 0.5778, 0.8822, 0.811], ["O", 0.7727, 0.8116, 0.5377], ["Al", 0.9696, 0.2008, 0.6151], ["O", 0.7518, 0.302, 0.5479], ["Al", 0.6307, 0.4227, 0.4825], ["Al", 0.6985, 0.832, 0.8153], ["O", 0.1815, 0.598, 0.8105], ["Zr", 0.3369, 0.7571, 0.7652], ["H", 0.44, 0.6151, 0.3132], ["H", 0.405, 0.1958, 0.1999], ["H", 0.1309, 0.5589, 0.3109], ["H", 0.5854, 0.7306, 0.3005], ["H", 0.4873, 0.3454, 0.9165], ["H", 0.7968, 0.5219, 0.8793], ["H", 0.1298, 0.2, 0.8894], ["H", 0.9792, 0.4984, 0.8982]]}, "structure_after_r2scan": {"lattice_angstrom": [[11.424, 0.0, 0.0], [-5.712, 9.894, 0.0], [0.0, 0.0, 26.571]], "sites_fractional": [["W", 0.2304, 0.6731, 0.0544], ["Se", 0.8948, 0.3377, 0.9923], ["Se", 0.8973, 0.3392, 0.1176], ["W", 0.3966, 0.0062, 0.0546], ["Se", 0.0639, 0.6738, 0.992], ["Se", 0.0643, 0.6731, 0.1175], ["W", 0.2291, 0.1718, 0.0544], ["Se", 0.8969, 0.8395, 0.9917], ["Se", 0.8971, 0.8398, 0.1177], ["W", 0.3987, 0.5077, 0.0545], ["Se", 0.0622, 0.1716, 0.9916], ["Se", 0.0635, 0.1728, 0.1175], ["W", 0.5635, 0.8392, 0.0546], ["Se", 0.232, 0.506, 0.9919], ["Se", 0.2304, 0.506, 0.1171], ["W", 0.5645, 0.3392, 0.0544], ["Se", 0.2298, 0.0057, 0.9914], ["Se", 0.2301, 0.0064, 0.1176], ["W", 0.7305, 0.6735, 0.0549], ["Se", 0.3965, 0.3394, 0.9923], ["Se", 0.3975, 0.3398, 0.1165], ["W", 0.8965, 0.0058, 0.0547], ["Se", 0.5649, 0.6738, 0.9914], ["Se", 0.5639, 0.6733, 0.1178], ["W", 0.7293, 0.1721, 0.0551], ["Se", 0.3972, 0.8399, 0.9915], ["Se", 0.3966, 0.8394, 0.1173], ["W", 0.8976, 0.5063, 0.0548], ["Se", 0.5638, 0.1722, 0.9917], ["Se", 0.5627, 0.1726, 0.1177], ["W", 0.0635, 0.8398, 0.0548], ["Se", 0.7317, 0.5074, 0.9922], ["Se", 0.7305, 0.5061, 0.1175], ["W", 0.0631, 0.3388, 0.0544], ["Se", 0.7299, 0.0062, 0.9918], ["Se", 0.7298, 0.0054, 0.1177], ["O", 0.3341, 0.5238, 0.6651], ["O", 0.6491, 0.6727, 0.8052], ["O", 0.4716, 0.2461, 0.5066], ["O", 0.3432, 0.32, 0.5675], ["O", 0.6319, 0.9673, 0.6297], ["O", 0.6034, 0.5721, 0.7091], ["Zr", 0.0701, 0.7422, 0.6786], ["Al", 0.9108, 0.3951, 0.6675], ["O", 0.0677, 0.3, 0.4046], ["O", 0.662, 0.2148, 0.8103], ["Al", 0.0583, 0.9882, 0.4792], ["O", 0.5623, 0.4941, 0.4422], ["O", 0.6939, 0.4521, 0.7842], ["O", 0.2941, 0.1063, 0.6271], ["Al", 0.1055, 0.6271, 0.5777], ["O", 0.4401, 0.6239, 0.5231], ["Zr", 0.5953, 0.7915, 0.5874], ["O", 0.4288, 0.6558, 0.7593], ["O", 0.1801, 0.5251, 0.5725], ["O", 0.4601, 0.0432, 0.5597], ["O", 0.4919, 0.6306, 0.3112], ["O", 0.191, 0.7833, 0.617], ["O", 0.5715, 0.3628, 0.8897], ["O", 0.9719, 0.3668, 0.487], ["O", 0.4966, 0.3611, 0.3214], ["O", 0.1904, 0.0594, 0.7409], ["Al", 0.1815, 0.3817, 0.6801], ["O", 0.7038, 0.4438, 0.3706], ["Zr", 0.3977, 0.9083, 0.6361], ["Zr", 0.5818, 0.5381, 0.3665], ["O", 0.9405, 0.4493, 0.7894], ["O", 0.1286, 0.6483, 0.7318], ["Al", 0.8425, 0.4772, 0.4077], ["O", 0.4318, 0.962, 0.786], ["Zr", 0.2344, 0.0041, 0.3723], ["O", 0.9451, 0.5704, 0.5428], ["O", 0.395, 0.0992, 0.3167], ["O", 0.6783, 0.1533, 0.3552], ["Zr", 0.6821, 0.1148, 0.5771], ["Zr", 0.7043, 0.8776, 0.4741], ["Zr", 0.9039, 0.8934, 0.3679], ["O", 0.992, 0.5562, 0.6396], ["O", 0.1929, 0.7263, 0.5189], ["O", 0.0441, 0.106, 0.8062], ["O", 0.571, 0.7249, 0.436], ["Al", 0.4723, 0.5797, 0.8099], ["Zr", 0.1443, 0.09, 0.6687], ["O", 0.7527, 0.4066, 0.4637], ["Zr", 0.7607, 0.9732, 0.6932], ["O", 0.5464, 0.1325, 0.6408], ["Zr", 0.1089, 0.5004, 0.4187], ["O", 0.8511, 0.247, 0.6329], ["Zr", 0.3295, 0.4891, 0.5848], ["O", 0.1345, 0.8529, 0.8067], ["O", 0.9424, 0.0671, 0.6532], ["O", 0.8807, 0.8587, 0.8435], ["Al", 0.4277, 0.5539, 0.4552], ["O", 0.9027, 0.6923, 0.7571], ["O", 0.9972, 0.8153, 0.5038], ["O", 0.227, 0.0548, 0.5107], ["O", 0.481, 0.1987, 0.7367], ["O", 0.2831, 0.5941, 0.4556], ["O", 0.9129, 0.3879, 0.3807], ["O", 0.0459, 0.3967, 0.7033], ["O", 0.8187, 0.8984, 0.7517], ["O", 0.4184, 0.7849, 0.6872], ["O", 0.0595, 0.8774, 0.3437], ["O", 0.1933, 0.5783, 0.3525], ["Al", 0.7729, 0.3553, 0.7735], ["Zr", 0.8302, 0.6738, 0.5533], ["O", 0.0311, 0.89, 0.6735], ["O", 0.8809, 0.1507, 0.5542], ["Al", 0.3561, 0.2244, 0.2916], ["Al", 0.3361, 0.0434, 0.7589], ["O", 0.8065, 0.6537, 0.6263], ["Al", 0.7185, 0.6072, 0.7602], ["O", 0.3073, 0.3589, 0.4694], ["Al", 0.2642, 0.2269, 0.5124], ["Al", 0.0912, 0.749, 0.4746], ["Zr", 0.853, 0.1824, 0.3816], ["O", 0.4363, 0.1328, 0.4154], ["O", 0.0568, 0.4811, 0.8998], ["O", 0.6409, 0.783, 0.6668], ["O", 0.1422, 0.075, 0.4198], ["Zr", 0.5616, 0.2312, 0.3588], ["Zr", 0.384, 0.0202, 0.484], ["O", 0.4091, 0.7735, 0.5828], ["Zr", 0.0181, 0.6567, 0.8142], ["Zr", 0.5223, 0.2978, 0.8207], ["O", 0.2836, 0.9026, 0.7064], ["Zr", 0.4624, 0.2238, 0.5869], ["O", 0.4352, 0.8816, 0.4772], ["O", 0.5333, 0.589, 0.608], ["O", 0.3992, 0.5962, 0.8644], ["Al", 0.6372, 0.5484, 0.6456], ["O", 0.2295, 0.1812, 0.3369], ["O", 0.6452, 0.9483, 0.5334], ["Zr", 0.2254, 0.242, 0.7891], ["O", 0.2123, 0.8866, 0.436], ["O", 0.1392, 0.2988, 0.6208], ["Zr", 0.2308, 0.286, 0.3982], ["O", 0.8885, 0.9083, 0.4438], ["O", 0.43, 0.4091, 0.8014], ["O", 0.5756, 0.3703, 0.6419], ["Al", 0.8542, 0.4072, 0.5156], ["O", 0.1764, 0.4067, 0.7903], ["O", 0.335, 0.1424, 0.8162], ["Al", 0.6156, 0.0445, 0.7935], ["O", 0.8816, 0.0469, 0.3459], ["Zr", 0.001, 0.9208, 0.7864], ["Al", 0.9527, 0.2029, 0.4945], ["O", 0.7474, 0.7181, 0.3529], ["O", 0.6683, 0.5097, 0.5378], ["O", 0.7658, 0.3508, 0.7062], ["O", 0.6908, 0.0649, 0.7336], ["Al", 0.5913, 0.2596, 0.6866], ["O", 0.909, 0.6029, 0.8757], ["O", 0.8162, 0.0989, 0.451], ["O", 0.0025, 0.6096, 0.4319], ["Al", 0.0947, 0.4867, 0.7623], ["Al", 0.3479, 0.721, 0.5091], ["O", 0.378, 0.4783, 0.3861], ["O", 0.2084, 0.298, 0.8726], ["O", 0.3102, 0.2194, 0.231], ["O", 0.0747, 0.1501, 0.5025], ["O", 0.2058, 0.2666, 0.7126], ["Al", 0.4856, 0.6555, 0.6958], ["Zr", 0.2062, 0.4787, 0.8643], ["O", 0.6491, 0.9329, 0.8256], ["O", 0.7427, 0.7926, 0.537], ["Al", 0.9655, 0.198, 0.6115], ["O", 0.7171, 0.2912, 0.5519], ["Al", 0.6033, 0.4053, 0.486], ["Al", 0.7394, 0.853, 0.8151], ["O", 0.193, 0.6301, 0.8142], ["Zr", 0.3306, 0.7742, 0.7563], ["H", 0.4064, 0.6125, 0.3261], ["H", 0.3661, 0.2354, 0.2021], ["H", 0.1419, 0.5705, 0.3228], ["H", 0.5448, 0.7258, 0.304], ["H", 0.517, 0.3702, 0.9158], ["H", 0.8187, 0.5822, 0.8843], ["H", 0.1304, 0.215, 0.8836], ["H", 0.9883, 0.5075, 0.9019]]}, "definitions": "The barrier for holes is the channel's valence edge less the insulator's, and that for electrons is the insulator's conduction edge less the channel's. By our own rule, the glass's valence edge passes over one filled level for every 20 anions, which in oxides usually puts it 0.2 to 0.7 eV under the highest, and with nitrogen can put it further. Its conduction edge passes over up to as many empty levels that are spread over fewer than ten atoms.", "run_times": ["r²SCAN and HSE06 on the channel in our DFT code, 2 runs (3 to 12 atoms): 24 to 45 s each on 16 vCPUs (AMD EPYC, Intel Xeon).", "melt, quench and vibrations of the glass with PET-MAD, 6 runs (110 atoms): 1,083 to 4,447 s each on 4 vCPUs (AMD EPYC, Intel Xeon).", "r²SCAN relaxation of the glass in our DFT code, 6 runs (110 atoms): 102 to 348 s each on 16 vCPUs (AMD EPYC, Intel Xeon).", "levels of the glass in our DFT code, once with HSE06 and twice with dielectric-dependent PBE0, 6 runs (110 atoms): 188 to 1,112 s each on 16 vCPUs (AMD EPYC, Intel Xeon).", "melt and quench of the film with PET-MAD, 16 runs (144 atoms): 2,240 to 4,421 s each on 4 vCPUs (AMD EPYC).", "relaxation of the sheet on the film with PET-MAD and D3, 16 runs (180 atoms): 433 to 781 s each on 4 vCPUs (AMD EPYC).", "r²SCAN+rVV10 relaxation of the stack in our DFT code, 16 runs (180 atoms): 71 to 317 s each on 16 vCPUs (AMD EPYC, Intel Xeon)."]}